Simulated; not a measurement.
{"series": "Wet etching by H₂O₂, keeping its O–O bond, with 3 further water molecules: Ge(OH)–OGeH₃, with OH or OGeH₃ on the centre", "what_changes": "the number of OGeH₃ groups on the centre", "about": "These values are gathered from the members' own records, and the series may have further members that aren't given here. A pair of members is compared in the methods that have both. The methods disagree on it if two put it in opposite orders, each by more than any stated margin, and it's otherwise too close to tell if one is within that margin. Signs are counted likewise. A percentage is null where the mean size is within the margin. Agreement between methods doesn't show that they're right.", "quantities": [{"quantity": "the free-energy barrier at 25 °C, in kJ/mol, as the largest rise from the separate reactants, their complex or an intermediate", "methods_and_checks": ["Each cluster is a free molecule, whose name gives the bond that breaks after a dash, or as atoms 1 and 2 of its SMILES, and one step's rate isn't a film's etch rate. The functionals' values are def2-TZVPD single points by PySCF 2.15.1, in SMD water unless another continuum is named, on B3LYP-D4's structures, which a learned potential proposed, and with B3LYP-D4's vibrations. Any CCSD(T) is Psi4 1.11's DLPNO, with MP2's correction to the basis limit and ωB97M-V's solvation. The separate reactants are the cluster alone, and the etchant with its waters, each at 1 mol/L but for water, which is pure. Every method's barrier is along the path whose top is the lowest found by ωB97M-V, though it may start from a minimum beside that path, and every method's highest free energy is on that same path, which needn't be the lowest by the other methods. These calculations missed their check against measurements. ωB97M-V's barriers are 13 kJ/mol (17%) off on average for molecules in water, and order 49 of 53 clearly different pairs rightly, but its differences are about as far off as the measured ones are large. Against films' etch rates it's 27 kJ/mol (30%) off for Si, Ge and their compounds, and 44 (54%) too low for metals' oxides. It orders only 24 of 35 clear pairs of films rightly, and wrongly makes nitride faster than silica in dilute HF, and Ge slower than Si in H₂O₂."], "members": [{"member": "Ge(OH)₃–OGeH₃", "note": "Associative. Its record lists a doubt.", "ωB97M-V": 55.4, "PBE0-D3(BJ)": 53.5, "r²SCAN-D4": 41.5, "LC-ωPBE-D3(BJ)": 58.9, "ωB97M-V in C-PCM": 52.4}, {"member": "Ge(OGeH₃)(OH)₂–OGeH₃", "note": "Associative.", "ωB97M-V": 58.1, "PBE0-D3(BJ)": 55.1, "r²SCAN-D4": 40.3, "LC-ωPBE-D3(BJ)": 61.4, "ωB97M-V in C-PCM": 57.5}, {"member": "Ge(OGeH₃)₂(OH)–OGeH₃", "note": "Associative.", "ωB97M-V": 70.0, "PBE0-D3(BJ)": 63.6, "r²SCAN-D4": 43.8, "LC-ωPBE-D3(BJ)": 72.7, "ωB97M-V in C-PCM": 68.5}], "agreement": {"margin": 4.0, "all methods": {"on_each_member's_sign": {"agree": 3, "disagree": 0}, "on_each_pair's_order": {"agree": 0, "disagree": 0, "too_close_to_tell": 3}}, "PBE0-D3(BJ) against ωB97M-V": {"on_each_member's_sign": {"agree": 3, "disagree": 0}, "on_each_pair's_order": {"agree": 2, "disagree": 0, "too_close_to_tell": 1}, "mean_difference": -3.77, "mean_absolute_difference_as_percent_of_the_mean_size": 6.2, "mean_absolute_difference_in_changes_between_members_as_percent_of_their_mean_size": 30.8}, "r²SCAN-D4 against ωB97M-V": {"on_each_member's_sign": {"agree": 3, "disagree": 0}, "on_each_pair's_order": {"agree": 0, "disagree": 0, "too_close_to_tell": 3}, "mean_difference": -19.3, "mean_absolute_difference_as_percent_of_the_mean_size": 31.6, "mean_absolute_difference_in_changes_between_members_as_percent_of_their_mean_size": 84.2}, "LC-ωPBE-D3(BJ) against ωB97M-V": {"on_each_member's_sign": {"agree": 3, "disagree": 0}, "on_each_pair's_order": {"agree": 2, "disagree": 0, "too_close_to_tell": 1}, "mean_difference": 3.17, "mean_absolute_difference_as_percent_of_the_mean_size": 5.2, "mean_absolute_difference_in_changes_between_members_as_percent_of_their_mean_size": 5.5}, "ωB97M-V in C-PCM against ωB97M-V": {"on_each_member's_sign": {"agree": 3, "disagree": 0}, "on_each_pair's_order": {"agree": 2, "disagree": 0, "too_close_to_tell": 1}, "mean_difference": -1.7, "mean_absolute_difference_as_percent_of_the_mean_size": 2.8, "mean_absolute_difference_in_changes_between_members_as_percent_of_their_mean_size": 16.4}}}, {"quantity": "the path's highest free energy above the separate reactants at 25 °C, in kJ/mol", "methods_and_checks": ["Each cluster is a free molecule, whose name gives the bond that breaks after a dash, or as atoms 1 and 2 of its SMILES, and one step's rate isn't a film's etch rate. The functionals' values are def2-TZVPD single points by PySCF 2.15.1, in SMD water unless another continuum is named, on B3LYP-D4's structures, which a learned potential proposed, and with B3LYP-D4's vibrations. Any CCSD(T) is Psi4 1.11's DLPNO, with MP2's correction to the basis limit and ωB97M-V's solvation. The separate reactants are the cluster alone, and the etchant with its waters, each at 1 mol/L but for water, which is pure. Every method's barrier is along the path whose top is the lowest found by ωB97M-V, though it may start from a minimum beside that path, and every method's highest free energy is on that same path, which needn't be the lowest by the other methods. These calculations missed their check against measurements. ωB97M-V's barriers are 13 kJ/mol (17%) off on average for molecules in water, and order 49 of 53 clearly different pairs rightly, but its differences are about as far off as the measured ones are large. Against films' etch rates it's 27 kJ/mol (30%) off for Si, Ge and their compounds, and 44 (54%) too low for metals' oxides. It orders only 24 of 35 clear pairs of films rightly, and wrongly makes nitride faster than silica in dilute HF, and Ge slower than Si in H₂O₂."], "members": [{"member": "Ge(OH)₃–OGeH₃", "ωB97M-V": 55.4, "PBE0-D3(BJ)": 53.5, "r²SCAN-D4": 41.5, "LC-ωPBE-D3(BJ)": 58.9, "ωB97M-V in C-PCM": 52.4}, {"member": "Ge(OGeH₃)(OH)₂–OGeH₃", "ωB97M-V": 58.1, "PBE0-D3(BJ)": 55.1, "r²SCAN-D4": 40.3, "LC-ωPBE-D3(BJ)": 61.4, "ωB97M-V in C-PCM": 57.5}, {"member": "Ge(OGeH₃)₂(OH)–OGeH₃", "ωB97M-V": 70.0, "PBE0-D3(BJ)": 63.6, "r²SCAN-D4": 43.8, "LC-ωPBE-D3(BJ)": 72.7, "ωB97M-V in C-PCM": 68.5}], "agreement": {"margin": 4.0, "all methods": {"on_each_member's_sign": {"agree": 3, "disagree": 0}, "on_each_pair's_order": {"agree": 0, "disagree": 0, "too_close_to_tell": 3}}, "PBE0-D3(BJ) against ωB97M-V": {"on_each_member's_sign": {"agree": 3, "disagree": 0}, "on_each_pair's_order": {"agree": 2, "disagree": 0, "too_close_to_tell": 1}, "mean_difference": -3.77, "mean_absolute_difference_as_percent_of_the_mean_size": 6.2, "mean_absolute_difference_in_changes_between_members_as_percent_of_their_mean_size": 30.8}, "r²SCAN-D4 against ωB97M-V": {"on_each_member's_sign": {"agree": 3, "disagree": 0}, "on_each_pair's_order": {"agree": 0, "disagree": 0, "too_close_to_tell": 3}, "mean_difference": -19.3, "mean_absolute_difference_as_percent_of_the_mean_size": 31.6, "mean_absolute_difference_in_changes_between_members_as_percent_of_their_mean_size": 84.2}, "LC-ωPBE-D3(BJ) against ωB97M-V": {"on_each_member's_sign": {"agree": 3, "disagree": 0}, "on_each_pair's_order": {"agree": 2, "disagree": 0, "too_close_to_tell": 1}, "mean_difference": 3.17, "mean_absolute_difference_as_percent_of_the_mean_size": 5.2, "mean_absolute_difference_in_changes_between_members_as_percent_of_their_mean_size": 5.5}, "ωB97M-V in C-PCM against ωB97M-V": {"on_each_member's_sign": {"agree": 3, "disagree": 0}, "on_each_pair's_order": {"agree": 2, "disagree": 0, "too_close_to_tell": 1}, "mean_difference": -1.7, "mean_absolute_difference_as_percent_of_the_mean_size": 2.8, "mean_absolute_difference_in_changes_between_members_as_percent_of_their_mean_size": 16.4}}}, {"quantity": "the free energy of the whole reaction with the neutral reagent, between separate molecules with no explicit water at 25 °C, in kJ/mol", "methods_and_checks": ["Each cluster is a free molecule, whose name gives the bond that breaks after a dash, or as atoms 1 and 2 of its SMILES, and one step's rate isn't a film's etch rate. The functionals' values are def2-TZVPD single points by PySCF 2.15.1, in SMD water unless another continuum is named, on B3LYP-D4's structures, which a learned potential proposed, and with B3LYP-D4's vibrations. Any CCSD(T) is Psi4 1.11's DLPNO, with MP2's correction to the basis limit and ωB97M-V's solvation. The separate reactants are the cluster alone, and the etchant with its waters, each at 1 mol/L but for water, which is pure.", "Against eight measured equilibria, ωB97M-V's net reactions are 28 kJ/mol (109%) too favourable for the four in which HF replaces a borate's OH, and 6 (47%) off on average for the rest."], "members": [{"member": "Ge(OH)₃–OGeH₃", "ωB97M-V": 20.0, "PBE0-D3(BJ)": 20.2, "r²SCAN-D4": 16.0, "LC-ωPBE-D3(BJ)": 23.1, "CCSD(T)": 20.0, "ωB97M-V in C-PCM": 20.9}, {"member": "Ge(OGeH₃)(OH)₂–OGeH₃", "ωB97M-V": 15.4, "PBE0-D3(BJ)": 15.7, "r²SCAN-D4": 11.2, "LC-ωPBE-D3(BJ)": 19.6, "CCSD(T)": 15.1, "ωB97M-V in C-PCM": 19.1}, {"member": "Ge(OGeH₃)₂(OH)–OGeH₃", "ωB97M-V": 15.3, "PBE0-D3(BJ)": 16.4, "r²SCAN-D4": 11.0, "LC-ωPBE-D3(BJ)": 20.8, "ωB97M-V in C-PCM": 18.5}], "agreement": {"margin": 4.0, "all methods": {"on_each_member's_sign": {"agree": 3, "disagree": 0}, "on_each_pair's_order": {"agree": 0, "disagree": 0, "too_close_to_tell": 3}}, "PBE0-D3(BJ) against ωB97M-V": {"on_each_member's_sign": {"agree": 3, "disagree": 0}, "on_each_pair's_order": {"agree": 1, "disagree": 0, "too_close_to_tell": 2}, "mean_difference": 0.533, "mean_absolute_difference_as_percent_of_the_mean_size": 3.2, "mean_absolute_difference_in_changes_between_members_as_percent_of_their_mean_size": null}, "r²SCAN-D4 against ωB97M-V": {"on_each_member's_sign": {"agree": 3, "disagree": 0}, "on_each_pair's_order": {"agree": 2, "disagree": 0, "too_close_to_tell": 1}, "mean_difference": -4.17, "mean_absolute_difference_as_percent_of_the_mean_size": 24.7, "mean_absolute_difference_in_changes_between_members_as_percent_of_their_mean_size": null}, "LC-ωPBE-D3(BJ) against ωB97M-V": {"on_each_member's_sign": {"agree": 3, "disagree": 0}, "on_each_pair's_order": {"agree": 0, "disagree": 0, "too_close_to_tell": 3}, "mean_difference": 4.27, "mean_absolute_difference_as_percent_of_the_mean_size": 25.2, "mean_absolute_difference_in_changes_between_members_as_percent_of_their_mean_size": null}, "ωB97M-V in C-PCM against ωB97M-V": {"on_each_member's_sign": {"agree": 3, "disagree": 0}, "on_each_pair's_order": {"agree": 0, "disagree": 0, "too_close_to_tell": 3}, "mean_difference": 2.6, "mean_absolute_difference_as_percent_of_the_mean_size": 15.4, "mean_absolute_difference_in_changes_between_members_as_percent_of_their_mean_size": null}, "CCSD(T) against ωB97M-V": {"on_each_member's_sign": {"agree": 2, "disagree": 0}, "on_each_pair's_order": {"agree": 1, "disagree": 0}, "mean_difference": -0.15, "mean_absolute_difference_as_percent_of_the_mean_size": 0.8, "mean_absolute_difference_in_changes_between_members_as_percent_of_their_mean_size": 6.5}}}]}